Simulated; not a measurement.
{"formula": "Mg6Zn2Sn", "space_group": "Immm", "property": "electric field gradients and quadrupole couplings", "method": {"name": "r²SCAN", "program": "dft", "known_error": "In our tests on 74 crystals, 83 quadrupole couplings of various elements lay typically 10% from the measured ones, and within 25% four times in five, though small ones can be far off."}, "notes": ["The gradients are for atoms at rest. Vzz is the tensor's principal value of largest size. A coupling is the size of eQVzz/h, for the isotope's tabulated quadrupole moment Q (Stone, IAEA, INDC(NDS)-0833, 2021). A site's number counts its element's sites in the structure's order.", "Spin–orbit coupling is left out, which can move the gradients at and beside Sn. In our tests it moved some heavy elements' by next to nothing, and Bi's in Bi₂Se₃ by over half."], "caution": "Some of these results are doubtful; see the notes after them.", "values": {"sites": {"Mg1": {"Vzz_1e21_V_per_m2": -0.27, "asymmetry": 0.41, "isotope": "25Mg", "quadrupole_coupling_size_MHz": 1.28, "highest_NQR_line_MHz": 0.372}, "Mg2": {"Vzz_1e21_V_per_m2": 0.71, "asymmetry": 0.14, "isotope": "25Mg", "quadrupole_coupling_size_MHz": 3.42, "highest_NQR_line_MHz": 1.02}, "Mg3": {"Vzz_1e21_V_per_m2": -1.12, "asymmetry": 0.05, "isotope": "25Mg", "quadrupole_coupling_size_MHz": 5.41, "highest_NQR_line_MHz": 1.62}, "Zn1": {"Vzz_1e21_V_per_m2": -2.59, "asymmetry": 0.16, "Vzz_axis": "along b", "isotope": "67Zn", "quadrupole_coupling_size_MHz": 7.63, "highest_NQR_line_MHz": 2.28}, "Zn2": {"Vzz_1e21_V_per_m2": -0.23, "asymmetry": 0.91, "Vzz_axis": "along c (towards a neighbouring Zn)", "isotope": "67Zn", "quadrupole_coupling_size_MHz": 0.666, "highest_NQR_line_MHz": 0.179}, "Sn1": {"Vzz_1e21_V_per_m2": -11.6, "asymmetry": 0.73}, "Sn2": {"Vzz_1e21_V_per_m2": -2.72, "asymmetry": 0.33}}}, "structure": {"cell": {"a": 8.603, "b": 8.934, "c": 9.812}, "sites": [["Mg", "8l", 0, 0.2062, 0.1743], ["Mg", "8m", 0.2918, 0, 0.2512], ["Mg", "8n", 0.3097, 0.2826, 0], ["Zn", "4e", 0.1512, 0, 0], ["Zn", "4i", 0, 0, 0.3754], ["Sn", "2b", 0, 0.5, 0.5], ["Sn", "2d", 0.5, 0, 0.5]], "relaxed_in": "r²SCAN", "starting_structure": "a calculated one from the Alexandria database"}, "ground_state": {"method": "r²SCAN", "program": "dft", "energy_above_hull_meV_per_atom": 73, "magnetic_order": "none"}, "notes_on_the_results": {"notes": ["At Zn1, a coarser mesh of k-points changes the gradient by 8%.", "At Zn2, a coarser mesh of k-points changes the gradient by 19%.", "At Mg1, Mg2, Mg3, Sn1 and Sn2, a coarser mesh of k-points may change the gradient by up to a quarter, or by 0.04 × 10²¹ V/m² where it is small.", "Where the asymmetry is near 1, Vzz's sign and axis say little."]}, "run_times": {"this_property": ["r²SCAN single point with electric field gradients, 2 runs (18 atoms): 21 s (256 k-points) and 49 s (500 k-points) on 16 vCPUs (Intel Xeon)."]}}